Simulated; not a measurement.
{"reaction": "[Mg(H₂O)₆]²⁺ + C₂H₃O₂⁻ ⇌ [Mg(C₂H₃O₂)(H₂O)₅]⁺ + H₂O", "what": "Binding of C₂H₃O₂⁻, to give Mg(II) with 1 × acetate, at a net charge of +1", "ligand": {"name": "acetate", "as_a_neutral_molecule": "C₂H₄O₂", "SMILES_without_its_movable_protons,_and_with_its_donors_numbered": "[O-:1]C(C)=[O:2]"}, "about": "An equilibrium in water at 25 °C and infinite dilution, of the sort that decides what wet etches, cleans and polishes dissolve and keep in solution. A complex here has one central atom, and is given in its lowest form found, with whatever number of bound waters that has. Ions and ligands are crossed to fill series, so many of these species would really precipitate, polymerise or react further, or form too slowly to be seen, and none of that is considered.", "series": ["Binding of C₂H₃O₂⁻, to give M(II) with 1 × acetate, at a net charge of +1", "Binding of L, with a charge of −1, to give Mg(II) with 1 × L, at a net charge of +1", "Binding of C₂H₃O₂⁻, to give Mg(II) with n × acetate, at a net charge of +2 − n"], "method": {"solvent": "There are two models of the water, both inside a continuum. The fuller one gives each solute 12 explicit outer waters, beyond any that are bound to its centre. The other has no outer waters. The continuum has no hydrogen bonds, and hydrates small or highly charged ions too weakly, so without outer waters a reaction that neutralises charge is often too favourable by many powers of ten.", "structures": "The learned potential OrbMol-v2, with a cheap continuum and corrections from DFT, searched the number of bound waters, the donors, the protons' places, the shape and the conformation. The lowest forms were then relaxed in B3LYP-D4 by PySCF, in C-PCM water with SMD's radii, with def2-SVP on H to F, def2-TZVP on heavier atoms (less the main groups' f functions), and diffuse functions on N, chalcogens and halogens. They were ranked by their free energy in ωB97M-V, the main method, less 8 kJ/mol for each bound water, which is our estimate of its gain from outer waters. The lowest was given outer waters, as were any close second and any likely form with one or two more bound waters, which may last only among outer ones. The lowest of those was then taken, by that method and the potential's vibrations, or by DFT's own where those were in doubt. It's used in every method. The model with no outer waters uses the form from which that cluster was begun, which needn't be its own lowest. Except under its clusters, a species is described below as it is with no outer waters.", "outer_waters": "The learned potential searched about 250 arrangements of the outer waters on that form, and B3LYP-D4 relaxed the whole of the likeliest cluster in which the solute keeps its protons and ligands. Its vibrations are from one-sided differences of DFT's forces, less the potential's estimate of their anharmonic error. A solute X has the chemical potential of X(H₂O)₁₂, less that of (H₂O)₁₂ at a twelfth of the liquid's concentration. One minimum so stands for the liquid's many arrangements. Bound waters may come off as it relaxes, which leaves more than 12 outer ones, and those further ones are subtracted at water's own chemical potential. The solute's conformation isn't searched again among the waters, so it may keep an inner hydrogen bond that they would really open. A free ligand, or an ion with only water's ligands, usually has the mean of two or three independent searches. Any CCSD(T) value with outer waters is ωB97M-V's, plus what CCSD(T) changes in the reaction without them, in which each proton is for this counted as H₃O⁺ less H₂O. There is none if a species has another form among the waters.", "free_energies": "All methods share the terms for nuclear motion: a rigid rotor with B3LYP-D4's unscaled harmonic vibrations, from differences of its forces, with Grimme's free-rotor entropy for modes under about 100 cm⁻¹. Small imaginary wavenumbers, which waters' nearly free turns often give, count as real. The terms include the spin's multiplicity and the symmetry number, which for a complex and its clusters is that of its donors on the nearest ideal polyhedron, halved if it's chiral and its ligand isn't. A linear complex has the whole molecule's, if that is larger. Other forms, conformers and orbital degeneracy aren't counted. Solutes are at 1 mol/L, and water is the pure liquid.", "energies": "Final energies are single points by PySCF, in the def2-TZVPD basis with density fitting, in SMD's continuum of water at 25 °C, with SMD18's radii for Br and I and at least 2 Å for each metal. Elements past Kr have def2's scalar-relativistic core potentials, and there is no other relativity, no spin–orbit coupling and no counterpoise correction. The second continuum is C-PCM, with 1.2 times the van der Waals radii (1.32 Å for H, and at least 2.4 Å for metals) and no surface tensions. The values in a vacuum are on the same structures. There most ions with two or more negative charges don't bind their last electrons, which only the basis holds in.", "water": "With outer waters, a water molecule's chemical potential is the step from (H₂O)₁₂ to (H₂O)₁₃, by the means of about 16 searches of each. Without them, it's that of one molecule in the continuum, at 55.34 mol/L.", "properties": "Charges, spins and Wiberg's bond orders are of ωB97M-V's orbitals in SMD, in intrinsic atomic orbitals that are built on the free atoms' Hartree–Fock orbitals. The frontier levels are that calculation's too, where the lowest empty one is often a diffuse state, and the dipole is about the centre of mass.", "tests": "Of 464 species that were searched again with twice the starts, 13 came out over 14 kJ/mol lower with outer waters, which is 2.5 powers of ten in a constant, and 13 as much higher. The largest fall was 25 kJ/mol. Of 925 searches of outer waters on ions that had several, 1 ended over 25 kJ/mol above their middle one, or the lower of two. Such a stray is left out, but wouldn't be noticed in a complex with a ligand, which nearly always has only one. In 189 reactions with no outer waters, ωB97M-V/def2-QZVPPD was 2.9 kJ/mol from the main method on average (4.2% of their free energies' mean size). In 189 reactions with no outer waters, ωB97M-V by Psi4 was 0.9 kJ/mol from the main method on average (1.3% of their free energies' mean size).", "runs": "The runs below include those on rival forms, whose warnings needn't apply to the forms that are used."}, "results": [{"model": "with 12 outer waters", "equation": "[Mg(H₂O)₆]²⁺ + C₂H₃O₂⁻ ⇌ [Mg(C₂H₃O₂)(H₂O)₅]⁺ + H₂O", "known_error": "Against 553 binding constants that were measured, or follow from measured constants, ωB97M-V's values with 12 outer waters were 2.5 powers of ten off on average (50% of their mean size), with a mean error of +1.8. The other methods' average misses were: PBE0-D3(BJ) 3.3, r²SCAN-D4 2.9, CCSD(T) 2.5 (on 131). Between like-charged cases that differ only in the ion or the ligand, the 2741 changes were off by 67% of their measured mean size, and 92% of the 1754 of a power of ten or more had the right sign. Within one oxidation state, the 2708 changes were off by 67% of their measured mean size, and 92% of the 1736 of a power of ten or more had the right sign. The check of ωB97M-V, whose marks were 2 powers of ten, 50% and 85%, was missed. For the 270 with a ligand that we class, like this one, as binding by one donor, the mean error was +0.3, with a standard deviation of 1.9. For the 137 with this case's charges, the mean error was +1.3, with a standard deviation of 2.0. For the 8 with this ion, the mean error was +4.2, with a standard deviation of 4.9. For the 17 with this ligand, the mean error was +0.6, with a standard deviation of 1.3.", "scatter": "Independent searches of one solute's outer waters scatter by about 6 kJ/mol, which here is a standard deviation of about 1.3 in the value.", "log₁₀ K of binding": {"ωB97M-V": 2.4, "PBE0-D3(BJ)": 2.3, "r²SCAN-D4": 2.0}, "agreement": "The 3 methods agree in sign, and span 0.4, or 17% of ωB97M-V's value. They share the structures and the model of the water, whose errors aren't in that spread."}, {"model": "with no outer waters", "equation": "[Mg(H₂O)₆]²⁺ + C₂H₃O₂⁻ ⇌ [Mg(C₂H₃O₂)(H₂O)₅]⁺ + H₂O", "known_error": "Against 553 binding constants that were measured, or follow from measured constants, ωB97M-V's values with no outer waters were 9.3 powers of ten off on average (185% of their mean size), with a mean error of +9.3. The other methods' average misses were: PBE0-D3(BJ) 10.0, r²SCAN-D4 10.1, LC-ωPBE-D3(BJ) 10.4, CCSD(T) 9.1 (on 188). Between like-charged cases that differ only in the ion or the ligand, the 2741 changes were off by 121% of their measured mean size, and 93% of the 1754 of a power of ten or more had the right sign. Within one oxidation state, the 2708 changes were off by 120% of their measured mean size, and 93% of the 1736 of a power of ten or more had the right sign. The check of ωB97M-V, whose marks were 2 powers of ten, 50% and 85%, was missed. For the 270 with a ligand that we class, like this one, as binding by one donor, the mean error was +6.9, with a standard deviation of 5.1. For the 137 with this case's charges, the mean error was +7.7, with a standard deviation of 4.2. For the 8 with this ion, the mean error was +10.5, with a standard deviation of 6.7. For the 17 with this ligand, the mean error was +5.8, with a standard deviation of 2.4.", "log₁₀ K of binding": {"ωB97M-V": 6.2, "PBE0-D3(BJ)": 6.6, "r²SCAN-D4": 6.8, "LC-ωPBE-D3(BJ)": 6.2}, "agreement": "The 4 methods agree in sign, and span 0.6, or 10% of ωB97M-V's value. They share the structures and the model of the water, whose errors aren't in that spread.", "in_another_continuum": {"ωB97M-V in C-PCM": 11.1}}], "free_energy's_parts_kJ_per_mol": {"ωB97M-V energy in a vacuum": -858.9, "ωB97M-V SMD solvation": 803.2, "B3LYP-D4 nuclear motion, with spin and symmetry": 20.4, "total with no outer waters": -35.3, "ωB97M-V change to the model with outer waters": 21.8, "total with 12 outer waters": -13.5}, "species": [{"species": "[Mg(H₂O)₆]²⁺", "spin": "singlet", "coordination_number": 6, "shape": "octahedral", "bonds_to_the_centre": [{"donor": "H₂O", "B3LYP-D4_lengths_Å": [2.085, 2.085, 2.086, 2.086, 2.086, 2.086], "ωB97M-V_bond_orders": [0.09, 0.09, 0.09, 0.09, 0.09, 0.09]}], "ωB97M-V_charges_e": {"Mg": 1.67, "H₂O, on average": 0.06}, "most_positive_proton": {"on": "O", "ωB97M-V_charge_e": 0.436, "B3LYP-D4_bond_length_Å": 0.97}, "ωB97M-V_levels_eV": {"highest filled": -12.231, "lowest empty": 0.372}, "ωB97M-V_dipole_D": 0.16, "ωB97M-V_SMD_solvation_energy_kJ_per_mol": -878.1, "B3LYP-D4_zero_point_energy_kJ_per_mol": 380.1, "B3LYP-D4_symmetric_stretch_of_the_bonds_to_the_centre_cm⁻¹": 332, "symmetry_number": 24, "searched": {"relaxations by the learned potential": 264, "constitutions ranked by DFT": 9, "forms that DFT began to relax": 6}, "other_forms": [{"form": "[Mg(H₂O)₅]²⁺", "spin": "singlet", "shape": "trigonal bipyramidal", "donors": {"H₂O": 5}, "free_energy_above_it_with_no_outer_waters_kJ_per_mol": {"ωB97M-V": 18.7, "PBE0-D3(BJ)": 16.6, "r²SCAN-D4": 20.1, "LC-ωPBE-D3(BJ)": 15.7}}], "its_clusters_with_outer_waters": [{"hydrogen_bonds_given_to_the_outer_waters": 10, "hydrogen_bonds_taken_from_them": 3, "ωB97M-V_charge_on_them_e": 0.54, "B3LYP-D4_bonds_to_the_centre_Å": {"H₂O": [2.044, 2.091, 2.097, 2.108, 2.116, 2.134]}, "ωB97M-V_chemical_potential_less_that_with_no_outer_waters_kJ_per_mol": -10.9}, {"hydrogen_bonds_given_to_the_outer_waters": 11, "hydrogen_bonds_taken_from_them": 4, "ωB97M-V_charge_on_them_e": 0.52, "B3LYP-D4_bonds_to_the_centre_Å": {"H₂O": [2.077, 2.101, 2.101, 2.102, 2.118, 2.119]}, "ωB97M-V_chemical_potential_less_that_with_no_outer_waters_kJ_per_mol": -5.4}, {"hydrogen_bonds_given_to_the_outer_waters": 11, "hydrogen_bonds_taken_from_them": 4, "ωB97M-V_charge_on_them_e": 0.55, "B3LYP-D4_bonds_to_the_centre_Å": {"H₂O": [2.08, 2.086, 2.103, 2.107, 2.119, 2.124]}, "ωB97M-V_chemical_potential_less_that_with_no_outer_waters_kJ_per_mol": -5.2}]}, {"species": "C₂H₃O₂⁻", "spin": "singlet", "ωB97M-V_most_negative_donor's_charge_e": -0.8, "ωB97M-V_levels_eV": {"highest filled": -9.431, "lowest empty": 1.207}, "ωB97M-V_dipole_D": 5.56, "ωB97M-V_SMD_solvation_energy_kJ_per_mol": -301.2, "B3LYP-D4_zero_point_energy_kJ_per_mol": 126.5, "symmetry_number": 1, "searched": {"relaxations by the learned potential": 132, "constitutions ranked by DFT": 1, "forms that DFT began to relax": 1}, "its_clusters_with_outer_waters": [{"hydrogen_bonds_given_to_the_outer_waters": 0, "hydrogen_bonds_taken_from_them": 5, "ωB97M-V_charge_on_them_e": -0.38, "ωB97M-V_chemical_potential_less_that_with_no_outer_waters_kJ_per_mol": -10.3}, {"hydrogen_bonds_given_to_the_outer_waters": 0, "hydrogen_bonds_taken_from_them": 6, "ωB97M-V_charge_on_them_e": -0.39, "ωB97M-V_chemical_potential_less_that_with_no_outer_waters_kJ_per_mol": -15.6}, {"hydrogen_bonds_given_to_the_outer_waters": 0, "hydrogen_bonds_taken_from_them": 5, "ωB97M-V_charge_on_them_e": -0.39, "ωB97M-V_chemical_potential_less_that_with_no_outer_waters_kJ_per_mol": -14.6}]}, {"species": "[Mg(C₂H₃O₂)(H₂O)₅]⁺", "spin": "singlet", "coordination_number": 6, "shape": "octahedral", "opposite_each_other": ["H₂O and H₂O", "H₂O and H₂O", "H₂O and carboxyl O of C₂H₃O₂"], "bonds_to_the_centre": [{"donor": "carboxyl O of C₂H₃O₂", "B3LYP-D4_lengths_Å": [2.035], "ωB97M-V_bond_orders": [0.12]}, {"donor": "H₂O", "B3LYP-D4_lengths_Å": [2.086, 2.097, 2.099, 2.101, 2.111], "ωB97M-V_bond_orders": [0.1, 0.09, 0.09, 0.09, 0.09]}], "ωB97M-V_charges_e": {"Mg": 1.65, "C₂H₃O₂": -0.81, "H₂O, on average": 0.03}, "most_positive_proton": {"on": "O", "ωB97M-V_charge_e": 0.434, "B3LYP-D4_bond_length_Å": 0.97}, "ωB97M-V_levels_eV": {"highest filled": -10.234, "lowest empty": 0.463}, "ωB97M-V_dipole_D": 14.81, "ωB97M-V_SMD_solvation_energy_kJ_per_mol": -345.3, "B3LYP-D4_zero_point_energy_kJ_per_mol": 450.9, "symmetry_number": 4, "searched": {"relaxations by the learned potential": 352, "constitutions ranked by DFT": 24, "forms that DFT began to relax": 9}, "other_forms": [{"form": "[Mg(C₂H₃O₂)(H₂O)₄]⁺", "spin": "singlet", "shape": "octahedral", "donors": {"carboxyl O of C₂H₃O₂": 2, "H₂O": 4}, "free_energy_above_it_with_no_outer_waters_kJ_per_mol": {"ωB97M-V": 4.0, "PBE0-D3(BJ)": 7.8, "r²SCAN-D4": 9.1, "LC-ωPBE-D3(BJ)": 2.9}}], "B3LYP-D4_harmonic_wavenumbers_cm⁻¹": "11i 30 32 60 68 84 88 101 117 124 138 145 149 161 183 188 209 227 248 259 284 300 307 311 361 381 390 412 477 485 505 517 534 574 625 663 913 992 1025 1047 1343 1403 1426 1463 1547 1573 1577 1582 1584 1604 3009 3042 3123 3160 3761 3765 3766 3767 3815 3835 3837 3840 3842", "B3LYP-D4_atoms_Å": "Mg 0.000 0.000 0.000; O -1.281 1.511 0.463; C -1.157 2.554 1.186; C -2.381 3.430 1.346; O -0.085 2.872 1.770; H -3.146 2.873 1.911; H -2.808 3.659 0.358; H -2.147 4.361 1.878; O 1.529 0.945 1.059; O -1.505 -0.824 -1.206; O 0.724 0.952 -1.725; O -0.589 -1.101 1.702; O 1.180 -1.679 -0.447; H 1.045 1.740 1.446; H 1.933 0.475 1.803; H -1.539 -1.783 -1.348; H -2.421 -0.548 -1.046; H 0.530 0.603 -2.609; H 1.638 1.274 -1.763; H -1.173 -0.653 2.334; H -0.964 -1.989 1.591; H 1.489 -2.245 0.279; H 1.946 -1.568 -1.033", "its_clusters_with_outer_waters": [{"hydrogen_bonds_given_to_the_outer_waters": 9, "hydrogen_bonds_taken_from_them": 5, "ωB97M-V_charge_on_them_e": 0.32, "B3LYP-D4_bonds_to_the_centre_Å": {"carboxyl O of C₂H₃O₂": [2.091], "H₂O": [2.066, 2.093, 2.098, 2.127, 2.127]}, "ωB97M-V_chemical_potential_less_that_with_no_outer_waters_kJ_per_mol": -7.9}], "the_first_cluster's_B3LYP-D4_atoms_Å": "Mg 0.000 0.000 0.000; O -1.280 1.634 0.254; C -1.382 2.457 1.225; C -2.662 3.253 1.333; O -0.464 2.634 2.074; H -3.526 2.574 1.284; H -2.733 3.935 0.471; H -2.693 3.837 2.261; O 1.457 1.146 0.985; O -1.403 -1.141 -1.000; O 0.646 0.746 -1.845; O -0.804 -0.813 1.794; O 1.362 -1.626 -0.152; H 0.917 1.792 1.511; H 2.162 0.767 1.576; H -1.127 -1.896 -1.552; H -2.381 -1.047 -1.042; H 0.587 0.185 -2.659; H 1.545 1.134 -1.840; H -0.561 -0.340 2.625; H -1.797 -0.828 1.786; H 1.300 -2.234 0.626; H 2.320 -1.387 -0.241; O -3.508 -0.714 1.768; H -3.957 -1.488 2.139; H -3.800 -0.670 0.828; O 3.507 0.079 2.355; H 3.048 -0.547 2.967; H 3.810 -0.444 1.588; O 1.944 -1.384 4.069; H 1.563 -2.061 3.465; H 1.258 -0.686 4.113; O -3.094 1.872 -1.753; H -2.397 1.819 -1.048; H -2.615 1.750 -2.587; O 0.791 -3.000 2.122; H 0.014 -2.396 2.075; H 0.443 -3.921 2.159; O 3.956 -0.824 -0.305; H 3.868 0.078 -0.694; H 4.606 -1.294 -0.849; O -0.066 -5.624 2.231; H -0.635 -5.805 2.996; H -0.602 -5.882 1.465; O 0.267 -2.961 -2.282; H 0.803 -2.631 -1.520; H 0.410 -3.917 -2.333; O -0.070 0.664 4.008; H -0.729 0.714 4.717; H -0.201 1.474 3.466; O 3.153 1.688 -1.081; H 3.618 2.533 -1.170; H 2.609 1.750 -0.259; O 0.413 -0.872 -4.030; H 1.206 -0.886 -4.587; H 0.420 -1.730 -3.544; O -4.048 -0.510 -0.929; H -4.770 -0.896 -1.446; H -3.858 0.385 -1.317"}], "run_times": ["a search by a learned potential (OrbMol-v2, with a cheap continuum), with single points by B3LYP-D4 in C-PCM water in PySCF, 4 runs (3 to 23 atoms): 18 to 354 s each on 8 vCPUs (AMD EPYC, Intel Xeon).", "relaxation of the likeliest forms by B3LYP-D4 in C-PCM water, in PySCF, 3 runs (16 to 23 atoms): 117 to 677 s each on 8 vCPUs (AMD EPYC).", "a search by a learned potential (OrbMol-v2, with a cheap continuum), with single points and forces by B3LYP-D4 in C-PCM water in PySCF, 2 runs (22 to 26 atoms): 144 to 553 s each on 8 vCPUs (AMD EPYC, Intel Xeon).", "relaxation of the likeliest forms by B3LYP-D4 in C-PCM water, in PySCF, 2 runs (3 to 7 atoms): 17 to 29 s each on 4 vCPUs (AMD EPYC).", "vibrations by B3LYP-D4 in C-PCM water, in PySCF, 2 runs (3 to 7 atoms): 5 to 31 s each on 4 vCPUs (AMD EPYC).", "def2-TZVPD single points in PySCF, in four functionals in SMD water, and in ωB97M-V also in C-PCM and a vacuum, 10 runs (3 to 23 atoms): 11 to 732 s each on 4 vCPUs (AMD EPYC, Intel Xeon).", "vibrations by B3LYP-D4 in C-PCM water, in PySCF, 4 runs (16 to 23 atoms): 158 to 512 s each on 16 vCPUs (AMD EPYC, Intel Xeon).", "a search of outer waters by a learned potential (OrbMol-v2, with a cheap continuum), 7 runs (43 to 59 atoms): 577 to 1,400 s each on 32 vCPUs (AMD EPYC).", "relaxation with outer waters by B3LYP-D4 in C-PCM water, in PySCF, 7 runs (43 to 59 atoms): 378 to 845 s each on 16 vCPUs (AMD EPYC).", "vibrations with outer waters by B3LYP-D4 in C-PCM water, in PySCF, 12 runs (43 to 59 atoms): 1,061 to 2,068 s each on 32 vCPUs (AMD EPYC, Intel Xeon).", "def2-TZVPD single points in PySCF, in three functionals in SMD water, 3 runs (55 atoms): 853 to 1,024 s each on 16 vCPUs (AMD EPYC, Intel Xeon).", "def2-TZVPD single points in PySCF, in three functionals in SMD water, 3 runs (43 atoms): 897 to 1,159 s each on 8 vCPUs (AMD EPYC).", "def2-TZVPD single points in PySCF, in three functionals in SMD water (59 atoms): 777 s on 32 vCPUs (AMD EPYC)."]}